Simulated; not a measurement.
{"formula": "PbO2", "space_group": "Pa-3", "property": "dilute substitutional solute", "of": {"solute": "Cu"}, "method": {"name": "r²SCAN supercell, relaxed in a fixed cell and corrected for its strain", "program": "dft", "known_error": "In pure non-magnetic metals, plain r²SCAN missed 22 measured heats of solution by 0.13 eV on average and up to 0.5, 32 changes of volume by 0.6 Å³ and up to 3.8, with transition metals' the worst, and 18 bindings with a vacancy by 0.07 eV and up to 0.2, and all three heats at saturation were 0.3 to 0.7 eV too high; no compound was checked."}, "notes": ["One atom of Cu took the place of one of Pb or O in a supercell of 48 atoms that repeats every 9.3 Å, and the atoms were relaxed in the fixed cell. Each of two unlike sites was calculated.", "The values leave out spin–orbit coupling."], "caution": "Some of these results are doubtful; see the notes after them.", "structure": {"cell": {"a": 5.367}, "sites": [["Pb", "4a", 0, 0, 0], ["O", "8c", 0.3369, 0.3369, 0.3369]], "relaxed_in": "r²SCAN", "starting_structure": "a calculated one from the Materials Cloud three-dimensional crystals database, as copied in the data set Massive Atomic Diversity"}, "values": {"heat_of_solution_from_its_element_eV": null, "heat_of_solution_at_saturation_eV": null, "change_of_volume_Å3_per_solute_atom": null, "strongest_binding_with_a_neighbouring_vacancy_that_is_not_rare_at_that_chemical_potential_eV": null}, "ground_state": {"method": "r²SCAN", "program": "dft", "energy_above_hull_meV_per_atom": 35, "magnetic_order": "none"}, "notes_on_the_results": {"notes": ["With the Cu on O, a check fails. Of the 9 atoms over 5.2 Å away, it moves 5 by more than the 0.5 Å that is allowed. The largest such move is O's 1.08 Å, so the supercell may be too small for it, or the crystal unstable. It seems to shift the Fermi level of so small a supercell, which can make its energy far too high. With a lone vacancy of O, a check fails. It seems to shift the Fermi level of so small a supercell, which can make its energy far too high. So the numbers below are only as calculated, and none counts as a value.", "Its heat of solution on Pb is 0.91 eV, counted from fcc Cu (space group Fm-3m). By these energies the host can't form from its gas at 1000 K and 1 bar, so that is in the growth that needs the least of it, with a chemical potential, counted from the element at 0 K, of −2.60 eV for Pb, in equilibrium with solid Pb₂O₃ from the Materials Project. The heat would be 1.20 eV on O. At saturation the heat on Pb is 2.36 eV, with chemical potentials, counted from the elements at 0 K, of −1.45 eV for Cu and −2.60 eV for Pb, in equilibrium with solid Pb₂O₃ from the Materials Project and solid CuO from the Materials Project. The higher the heat at saturation, the less dissolves.", "With the Cu on Pb, relaxing moves the nearest atoms: 6 O by 0.16 Å inwards. The Cu stays on the site, and as nearest neighbours has 6 O at 2.03 Å. By the cell's stress and the host's bulk modulus, each atom of Cu would shrink the crystal by 11.8 Å³, or 92% of a mean atom's volume. For the fixed cell's strain, 0.08 eV has been taken off its energy there. For a large misfit, larger cells changed the heats by up to 0.2 eV in our three tests, and may change them by more. The Cu has a moment of 0.96 μB. A real solute's may fluctuate or be screened, which this calculation can't show, and its size and heat depend on it. The cell has a net moment of 2.97 μB, along the solute's. The host's largest moments, up to 0.48 μB, are on 2 O at 3.1 Å from the solute's site.", "Its binding energy with a vacancy of O at 2.19 Å is 1.31 eV, so they attract. There the Cu, which is on Pb, moves 0.08 Å away from the empty site. With other neighbours it is 4.40 eV for Pb at 3.79 Å and 3.54 eV for Pb at 3.79 Å. Each is counted from the solute and the vacancy in cells of their own, with every cell corrected for its strain. A lone vacancy takes 0.56 eV on O and 8.43 eV on Pb, in the growth for which the heat of solution is given. A kind that takes over 0.3 eV more than the cheapest is rare, and its binding doesn't count. The binding of 1.31 eV is counted from cells with net moments of 0.0 μB for the pair, 0.0 for the lone vacancy and 3.0 for the lone Cu, which the real crystal may lack.", "A vacancy of O at 2.19 Å gains 1.31 eV beside the Cu, and alone takes only 0.56 eV in the growth for which the heat of solution is given. So by these energies, which have failed a check, the Cu would make its own vacancy, and dissolve more cheaply than the heat of solution says, which is for the lone atom.", "With a vacancy of Pb at 3.79 Å, a check fails. Of the 4 atoms over 4.9 Å away, it moves 1 by more than the 0.5 Å that is allowed. The largest such move is O's 0.96 Å, so the supercell may be too small for it, or the crystal unstable. It seems to shift the Fermi level of so small a supercell, which can make its energy far too high. That bears only on the figures for a pair that doesn't count.", "No site between the atoms was calculated. Each cell was relaxed again after the Cu, or a lone vacancy's neighbour, had been pushed 0.3 Å off its place, so that no symmetry could hold it. That lowered the cell's energy by 0.40 eV for the lone Cu on O, and the results above are for that form. A lower form may still have been missed. Zero-point motion and the entropy of vibrations are left out.", "Only the neutral solute was calculated. The host's bands only touch or overlap slightly, so the real crystal may have a gap, and a charged solute may then cost less.", "The remaining notes are on the crystal's structure and ground state.", "The crystal lies 35 meV per atom above another structure of this formula, a measured one (COD 9014175) in space group P4_2/mnm.", "The ground state's bands, in r²SCAN, touch or overlap only slightly, and that functional can close a real gap."]}, "run_times": {"this_property": ["Choice of a supercell: 2 s on 16 vCPUs (AMD EPYC).", "r²SCAN single point (12 atoms, 1,024 k-points): 13 s on 4 vCPUs (AMD EPYC).", "r²SCAN single point, 2 runs (12 atoms, 1,024 k-points): 18 s each on 4 vCPUs (AMD EPYC).", "r²SCAN single point, 15 runs: from 14 s (48 atoms, 3×3×3 k-mesh, spin-polarised) to 7.6 min (47 atoms, 256 k-points, spin-polarised) on 16 vCPUs (AMD EPYC), summing to 31 min.", "r²SCAN relaxation in a fixed cell, 24 runs (3×3×3 k-mesh): from 13 s (48 atoms, 5 steps) to 2.8 min (47 atoms, 29 steps) on 16 vCPUs (AMD EPYC), summing to 26 min.", "r²SCAN relaxation in a fixed cell, 2 runs (47 atoms, 3×3×3 k-mesh): 24 s (8 steps) and 25 s (7 steps) on 16 vCPUs (AMD EPYC).", "Together these used 16 vCPU-hours.", "Its runs, timed or not, include those on the perfect crystal, but not any shared ones behind its elements' energies and its competing phases."]}}